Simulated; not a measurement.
{"material": "amorphous Si₅₅B₃₆Zr₉ oxide", "nominal_atomic_percent": {"B": 12.77, "O": 64.54, "Si": 19.5, "Zr": 3.19}, "how_its_cells_were_made": "The learned potential PET-MAD-S 1.6 cooled 6 melts of about 100 atoms (starting temperature 4200 to 4500 K) at 120 K/ps, with its pressure corrected to DFT's, to 45% of their starting temperature, and then to 300 K in a few ps. VASP, in r²SCAN+rVV10 without spin, then relaxed each glass's atoms and volume at 0 K. Springs kept the hot anions from pairing. So fast a quench leaves more disorder than a real glass has, and the composition may really crystallise or unmix.", "cell": "Number 1 of 6. One cell's values scatter about the glass's.", "atoms_in_the_cell": {"B": 12, "O": 62, "Si": 19, "Zr": 3}, "structure": {"method": "A learned potential's quench, last relaxed in r²SCAN+rVV10 by our DFT code.", "cubic_cell_side_angstrom": 11.253, "positions_angstrom": {"B": [[7.86, 7.88, 9.02], [8.49, 2.19, 7.16], [9.43, 0.61, 5.56], [7.07, 8.41, 4.16], [8.11, 7.73, 6.45], [1.08, 2.97, 8.69], [4.59, 2.87, 4.88], [1.15, 6.4, 11.14], [10.04, 9.99, 0.1], [9.38, 4.33, 3.19], [1.72, 2.79, 1.17], [9.28, 1.96, 3.43]], "O": [[8.97, 6.7, 6.25], [4.09, 0.26, 10.58], [9.47, 10.59, 6.01], [8.66, 3.26, 8.03], [1.66, 4.12, 8.28], [8.06, 8.36, 7.74], [4.66, 4.71, 0.99], [0.75, 5.93, 3.32], [3.08, 6.26, 7.85], [5.04, 0.27, 6.19], [2.41, 0.78, 6.23], [2.85, 10.68, 8.42], [0.88, 7.63, 0.41], [8.8, 10.48, 0.17], [2.08, 9.85, 10.82], [3.95, 1.79, 4.35], [0.89, 5.3, 0.65], [6.66, 0.39, 10.38], [2.04, 7.83, 4.64], [3.41, 10.44, 4.34], [5.13, 1.52, 8.49], [8.65, 5.44, 3.34], [4.32, 9.03, 9.7], [10.66, 9.43, 10.17], [2.6, 5.25, 5.08], [4.71, 4.0, 4.15], [10.8, 8.0, 7.61], [2.85, 2.8, 0.44], [11.01, 9.92, 1.08], [8.96, 1.64, 10.51], [4.3, 8.2, 6.47], [7.26, 1.62, 6.98], [6.95, 8.48, 9.85], [4.37, 6.66, 3.76], [9.33, 0.85, 4.2], [8.86, 6.57, 0.94], [9.36, 4.53, 10.37], [5.27, 2.6, 10.83], [3.67, 4.53, 9.86], [8.71, 10.89, 8.82], [1.72, 1.79, 8.59], [5.08, 7.11, 11.19], [10.36, 5.34, 8.01], [1.63, 6.26, 9.9], [11.04, 3.04, 9.23], [5.1, 2.84, 6.17], [1.61, 3.55, 2.33], [7.33, 8.27, 5.53], [9.23, 1.87, 2.06], [8.06, 7.98, 3.25], [0.26, 6.14, 5.83], [5.0, 5.69, 6.16], [6.93, 5.29, 10.94], [0.4, 11.0, 7.7], [8.6, 6.84, 9.51], [5.47, 6.93, 8.52], [9.24, 3.24, 3.98], [10.32, 4.29, 2.11], [5.9, 8.92, 3.8], [0.62, 2.14, 0.69], [6.52, 6.25, 2.05], [9.54, 1.7, 6.45]], "Si": [[5.76, 5.85, 0.7], [4.1, 3.65, 11.16], [8.24, 0.21, 10.23], [1.83, 0.44, 7.69], [4.2, 5.42, 4.74], [8.04, 6.63, 2.4], [9.84, 4.06, 8.79], [3.69, 0.45, 5.26], [8.43, 5.86, 10.79], [4.48, 6.8, 7.22], [3.33, 10.28, 9.88], [0.65, 4.84, 2.19], [5.66, 1.55, 6.97], [1.45, 6.36, 4.76], [2.54, 5.27, 8.97], [5.42, 7.9, 9.82], [0.71, 9.16, 11.22], [10.46, 6.58, 6.95], [5.3, 1.19, 10.06]], "Zr": [[4.0, 8.53, 4.54], [10.07, 9.88, 7.77], [10.02, 2.68, 0.48]]}}, "density": {"method": "The volume that VASP's r²SCAN+rVV10 gave after the learned potential's quench.", "known_error": "It was 4% from the measured density (root mean square) in 45 oxide glasses and dense films.", "g_per_cm3": 2.25}, "thermal_conductivity": {"method": "Calculated by the harmonic theory of Allen and Feldman, in r²SCAN+rVV10 without spin, by our plane-wave PAW DFT code. That relaxed the cell's atoms again at its volume, to 0.003 eV/Å, and found its force constants by perturbation theory, at 500 eV and Γ. They were interpolated to 4×4×4 wavevectors, with the long-ranged forces of the Born charges. A mode's diffusivity sums its couplings to the others by the heat flux, and we gave that sum's delta function a Gaussian's standard deviation of 1.7 meV, which is four spacings of the lower half of the modes. The modes have Bose–Einstein statistics, and the structure is frozen at every temperature. Anharmonicity, the long free paths of sound waves, any electrons' heat and a film's interfaces are left out.", "known_error": "It usually reads low, and it failed its check on films. For about 55 bulk oxide glasses at room temperature, it gave a median 0.8 of the measured value, and 0.65 to 1.1 for eight in ten. About a quarter of those were measured as diffusivities, which we multiplied by our own heat capacities. For 19 oxide and nitride films the median was 0.8 too, but that range was 0.5 to 1.6, and it predicted the changes between one laboratory's films no better than assuming none. In–Zn and In–Ga–Zn oxides read 0.45 to 0.75, and no oxide of Hf or Zr could be checked. Other temperatures are nearly unchecked, and the cold values can be much lower still, as Si₃N₄'s was at 100 K.", "cautions": ["Some of these results are doubtful; see the notes after them."], "at_300_k_w_per_m_k": 0.624, "along_x_y_and_z_at_300_k_w_per_m_k": [0.697, 0.621, 0.553], "by_temperature_w_per_m_k": {"100 K": 0.337, "150 K": 0.445, "200 K": 0.521, "250 K": 0.579, "300 K": 0.624, "400 K": 0.69, "500 K": 0.734, "600 K": 0.765}, "notes_on_the_results": {"cautions": ["In this cell, some interpolated modes away from Γ are imaginary, and are left out."]}}, "dielectric_response": {"method": "Perturbation theory in r²SCAN+rVV10 by our DFT code, on a shifted 2×2×2 mesh, with the ions' part from the harmonic modes at Γ. One soft mode can dominate that part in a cell.", "known_error": "These weren't themselves checked against measurements. In 356 oxide cells both constants were a median 2% above those of a method in VASP, whose static constant erred by about 25% against measured oxides. That one was 1.6 to 1.8 times too high for five of nine films with much La or Zr, and only 0.4 to 0.6 of the four highest measured constants, those of Nb₂O₅, SrTa₂O₆, LaLuO₃ and a bismuth borate.", "electronic_dielectric_constant": 2.23, "static_dielectric_constant": 4.11, "mean_born_charges_e": {"B": 2.24, "O": -1.63, "Si": 3.23, "Zr": 4.21}}, "run_times": ["r²SCAN+rVV10 relaxation, perturbation theory with a field and Allen–Feldman sums in our DFT code (96 atoms): 454 s on 16 vCPUs (AMD EPYC)."]}